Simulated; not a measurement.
{"step": "SiH(CH3)3* → Si(CH3)3* + H*", "face": "Cu(111)", "about": "Part of a network of reactions for the thermal atomic layer deposition of Cu on itself. The slab was cut from the crystal at rev-vdW-DF2's lattice (a = 3.608 Å), and is 6.2 Å thick, with its lowest 50% of atoms held. In rev-vdW-DF2's tests of this slab with Cl, CO and an adatom, a finer k-mesh than the energies' moved an energy of adsorption by up to 0.02 eV (1.4%), a wider cell (where the site was the same) by 0.03 eV (2.2%), and more held layers by 0.04 eV (3.0%), where the percentages are of those energies' mean size.", "method": "Plane-wave PAW DFT in our DFT code. rev-vdW-DF2 made the structures and vibrations, from starts that learned potentials proposed, and r²SCAN+rVV10, optB88-vdW and RPBE are single points on those structures. optB88-vdW is close kin to rev-vdW-DF2, so their agreement shows little, and RPBE has no dispersion, so it binds large fragments too weakly. A star marks what is adsorbed. Each fragment is alone in its cell on a clean face, where a film that grows is crowded and rough. Energies are electronic, with no zero-point energy unless they say so. The slab is Cu64, with its lowest 32 atoms held, in a cell of 0.90 nm² by 25 Å, with a dipole correction. Its k-mesh is 2×2 shifted for structures and 4×4 shifted for energies, which are extrapolated from a Gaussian smearing of 0.2 eV. Each energy had a search for lower electronic states. rev-vdW-DF2's also tested for a magnet, and the other methods have spin only where it found one. Wavenumbers are with the slab held still, so by the reduced mass the stretch of a bond to one of its atoms is too low, by up to about half where that atom is much the lighter. Reactants and products are each at their lowest found, and apart, from runs that aren't among those timed here. For a metal complex that any cycle doses, a whole silane, H2, O2, O3 and N2O, that is only among the forms in which it lands from the gas. Free molecules and solids were relaxed in rev-vdW-DF2 too, in cells and meshes of their own, and each method has one cutoff for them and the slab. Atoms count as bonded within 1.22 times the sum of their covalent radii plus 0.1 Å, and hollows of different stacking aren't told apart.", "search": "The learned potential PET-MAD began 18 scans and 40 guesses with the bonds half made, and refined the lowest, which it also tried at 24 other places. Another learned potential climbed from 32 copies of the lowest tops. DFT tried 3 of the lowest paths, and a lower one may exist. Moves between sites and conformers are taken to be faster than the step. One calculator jumped between all these structures, which is the likely cause of any warning on its trajectory's energy.", "known_errors": ["Against 15 barriers of small molecules on Ru, Rh, Ir and NiAl, derived from measurements (three are those of functionals that match molecular beams, one of them RPBE), the mean absolute error was 0.41 eV (46% of the mean size) in rev-vdW-DF2, 0.50 (55%) in r²SCAN+rVV10, 0.35 (39%) in optB88-vdW and 0.16 (18%) in RPBE. On average rev-vdW-DF2 put the 7 from the gas 0.56 eV (77%) too low, the 5 splittings on the surface 0.29 eV (31%) too low and the 3 recombinations 0.28 eV (22%) too high. In rev-vdW-DF2, 29 differences between them of over 0.2 eV (0.87 on average) were 58% off, and 86% had the right sign. So rev-vdW-DF2 missed our pass mark (0.2 eV and 25%, with differences under 50% off and 85% right in sign). RPBE met it. Trends between faces are barely tested. No measured case had a halogen, a precursor or a large ligand, or was on Mo or a silicide.", "A random 162 steps were searched again on PET-MAD alone, about three times as hard and from another seed. In rev-vdW-DF2 its top was over 0.1 eV lower (about 14% of a typical barrier) in 24, and that much higher in 11. Only 10 of the lower ones were converged saddles that lead to the products, and those were at most 0.5 eV lower.", "As a test of the program alone, VASP made r²SCAN+rVV10 single points on the same structures for 1099 steps of smaller fragments without spin. Its barriers differed from our DFT code's by a mean 0.004 eV (0.6% of their mean size), and by at most 0.03."], "outcome": "The top is a saddle that was converged on DFT's forces, with a negative curvature along its mode. DFT relaxations from its two sides gave the structures before and after it. Those could stop at 0.05 eV/Å, so either may be a shelf and no true minimum.", "top_above_the_reactants_eV": {"rev-vdW-DF2": 0.28, "r²SCAN+rVV10": 0.18, "optB88-vdW": 0.35, "RPBE": 0.52, "range": "0.34 eV, 102% of their mean size (0.17 eV without RPBE)"}, "top_above_the_free_molecule_eV": {"rev-vdW-DF2": -0.26, "r²SCAN+rVV10": -0.51, "optB88-vdW": -0.28, "RPBE": 0.72, "range": "1.23 eV, 278% of their mean size (0.25 eV without RPBE)", "signs": "differ, but only by RPBE's"}, "reaction_energy_eV": {"rev-vdW-DF2": -0.15, "r²SCAN+rVV10": -0.37, "optB88-vdW": -0.05, "RPBE": 0.16, "range": "0.53 eV, 290% of their mean size (0.32 eV without RPBE)", "signs": "differ, but only by RPBE's"}, "rates": {"about": "By transition-state theory, at kT/h over the highest in free energy of the top and the two sides, with no tunnelling, diffusion or count of equivalent paths. Where two fragments meet, a constant is per site, and is to be multiplied by both coverages. The adsorbate's atoms vibrate harmonically on a rigid slab, with imaginary modes and those under 50 cm⁻¹ raised to that, which understates the entropy of what is loosely bound.", "°C": [200, 300, 400], "forward": {"rev-vdW-DF2_zero_point_change_to_the_top_eV": -0.07, "rev-vdW-DF2_prefactor_over_the_top_at_300_°C_per_s": "5.8e+11", "log10_rate_constant_per_s": {"rev-vdW-DF2": [9.5, 10.0, 10.2], "r²SCAN+rVV10": [10.5, 10.8, 10.9], "optB88-vdW": [8.7, 9.3, 9.7], "RPBE": [6.9, 7.8, 8.4], "range": [3.6, 3.0, 2.5], "range_without_RPBE": [1.8, 1.5, 1.2]}}, "backward": {"rev-vdW-DF2_zero_point_change_to_the_top_eV": -0.03, "rev-vdW-DF2_prefactor_over_the_top_at_300_°C_per_s": "6.3e+12", "log10_rate_constant_per_s": {"rev-vdW-DF2": [8.5, 9.3, 9.9], "r²SCAN+rVV10": [7.2, 8.2, 9.0], "optB88-vdW": [8.8, 9.6, 10.1], "RPBE": [9.3, 9.9, 10.4], "range": [2.1, 1.7, 1.4], "range_without_RPBE": [1.6, 1.4, 1.1]}}, "from_the_gas": {"about": "Of an ideal gas that is trapped at every collision, and then either leaves or takes this step, on 15 sites a nm².", "collisions_per_site_and_s_at_10_Pa": [9400.0, 8500.0, 7900.0], "log10_chance_per_collision": {"rev-vdW-DF2": [-0.6, -1.0, -1.2], "r²SCAN+rVV10": [0.0, 0.0, -0.1], "optB88-vdW": [-0.5, -0.9, -1.2], "RPBE": [-10.9, -9.5, -8.5], "range": [10.9, 9.5, 8.4], "range_without_RPBE": [0.6, 1.0, 1.1]}}}, "in_rev-vdW-DF2": {"apart": {"SiH(CH3)3*": "H to 1 Cu", "Si(CH3)3*": "Si to 3 Cu", "H*": "H to 3 Cu"}, "along_the_path": {"before": {"eV_against_the_top_on_the_structures_mesh": -0.24, "parting_Si5–H6_Å": 1.54, "bonded": "H to 1 Cu"}, "top": {"eV_against_the_top_on_the_structures_mesh": 0.0, "parting_Si5–H6_Å": 1.89, "bonded": "Si to 1 Cu; H to 1 Cu"}, "after": {"eV_against_the_top_on_the_structures_mesh": -0.4, "parting_Si5–H6_Å": 4.49, "bonded": "Si to 3 Cu; H to 3 Cu"}}, "at_the_top": {"bonds_to_the_slab_Å": {"Si5–Cu(s)": [2.51], "H6–Cu(s)": [1.63]}, "own_bonds_Å": {"C1–Si5": 1.88, "Si5–H6": 1.89, "Si5–C7": 1.88, "Si5–C11": 1.89}, "bader_charge_e": 0.02, "bader_charges_e": {"C1": -0.71, "Si5": 2.37, "C7": -0.72, "C11": -0.7}, "work_function_eV": {"clean": 5.02, "with_it": 4.22}, "d_band_centre_of_the_bonded_atoms_when_clean_eV": -2.44, "largest_move_of_a_slab_atom_Å": 0.12, "wavenumbers_cm-1": "264i 23 32 48 127 144 179 184 193 201 224 236 350 452 595 663 671 678 735 745 818 834 839 1218 1230 1240 1344 1380 1387 1392 1396 1400 1409 2898 2917 2920 2983 2990 2994 3008 3010 3011", "structure_Å": "C1 0.00 0.00 3.38; H2 0.01 0.16 4.47; H3 -0.94 0.41 2.98; H4 0.01 -1.08 3.19; Si5 1.49 0.86 2.63; H6 1.46 -0.27 1.12; C7 3.09 0.13 3.31; H8 3.11 0.27 4.40; H9 3.97 0.64 2.89; H10 3.18 -0.94 3.09; C11 1.42 2.69 3.12; H12 1.44 2.72 4.23; H13 0.50 3.18 2.78; H14 2.28 3.26 2.74; Cu(s) 1.47 1.01 0.12"}}, "notes": ["SiH(CH3)3* is taken as it lands from the gas, with no full bond from its Si to the slab. A form with one may be much lower, and may be the one in which it lands on another face.", "In RPBE the reactant lies above the free molecule at this structure, so that method's rates here mean little."], "run_times": ["a search for a fragment's poses with the learned potential PET-MAD (78 atoms): 465 s on 16 vCPUs (AMD EPYC).", "a search for a step's saddles with the learned potential PET-MAD (78 atoms): 896 s on 16 vCPUs (Intel Xeon).", "rev-vdW-DF2 search for a saddle and its ends in our DFT code, with the learned potential PET-MAD choosing the steps (78 atoms): 927 s on 16 vCPUs (AMD EPYC).", "rev-vdW-DF2 relaxation of a slab in our DFT code (64 atoms): 33 s on 16 vCPUs (AMD EPYC).", "rev-vdW-DF2 single point on a slab in our DFT code, with a search for lower electronic states, 3 runs (64 to 78 atoms): 22 to 640 s each on 16 vCPUs (AMD EPYC).", "r²SCAN+rVV10 single point on a slab in our DFT code, with a search for lower electronic states, 2 runs (64 to 78 atoms): 210 to 448 s each on 16 vCPUs (AMD EPYC, Intel Xeon).", "optB88-vdW single point on a slab in our DFT code, with a search for lower electronic states, 2 runs (64 to 78 atoms): 68 to 73 s each on 16 vCPUs (AMD EPYC, Intel Xeon).", "RPBE single point on a slab in our DFT code, with a search for lower electronic states, 2 runs (64 to 78 atoms): 50 to 94 s each on 16 vCPUs (AMD EPYC, Intel Xeon).", "searches for saddles and their ends with a learned potential, and not DFT (78 atoms): 6 s on one shared H100.", "rev-vdW-DF2 force constants of an adsorbate by finite differences in our DFT code, 3 runs (78 atoms): 736 to 804 s each on 16 vCPUs (AMD EPYC, Intel Xeon)."]}